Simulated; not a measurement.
{"formula": "Nd5V2O12", "space_group": "P-1", "property": "altermagnetism and spin splitting", "method": {"name": "r²SCAN+U (U = 1 eV on V)", "program": "our DFT code", "known_error": "Its classing of a given order agreed with a second analysis for all 137 antiferromagnets in our tests, so it is as sure as the calculated order and structure."}, "notes": ["These values belong to the calculated collinear order, which may well not be the real one, and another order would have others.", "The class leaves out the moments of the 4f electrons that are held in the core, and so holds only while those have no order of their own.", "The remaining notes are on the crystal's structure and ground state.", "Nd is calculated as trivalent, with its 4f electrons held in the core, so their moment and levels are left out. Its PAW file is pslibrary's, regenerated with an added f projector that was set by agreement with VASP.", "r²SCAN+U can choose the wrong magnetic order, or give one to a crystal that really has none.", "A U can give moments to a compound with one d electron that really has none, as it does the metal SrVO₃, and VO₂, whose ions really pair."], "caution": "The crystal's structure or ground state is in some doubt; see the notes after the results.", "structure": {"cell": {"a": 6.003, "b": 6.933, "c": 7.592, "alpha": 105.46, "beta": 90.51, "gamma": 115.56}, "sites": [["Nd", "1a", 0, 0, 0], ["Nd", "2i", 0.305, 0.6132, 0.6651], ["Nd", "2i", 0.3115, 0.6186, 0.143], ["V", "2i", 0.2268, 0.0004, 0.4663], ["O", "2i", 0.0074, 0.0038, 0.679], ["O", "2i", 0.0925, 0.687, 0.9166], ["O", "2i", 0.1071, 0.6993, 0.4319], ["O", "2i", 0.4066, 0.3098, 0.0786], ["O", "2i", 0.4089, 0.3043, 0.5778], ["O", "2i", 0.4636, 0.0026, 0.3186]], "relaxed_in": "r²SCAN+U (U = 1 eV on V)", "starting_structure": "a calculated one from the Alexandria database"}, "values": {"is_altermagnet_without_4f_moments": false, "largest_spin_moment_within_a_sphere_without_4f_moments_μB": 0.39}, "ground_state": {"method": "r²SCAN+U", "program": "our DFT code", "energy_above_hull_meV_per_atom": 20, "magnetic_order_without_4f_moments": "antiferromagnetic"}, "notes_on_the_results": {"notes": ["In the calculated order, spins are parallel out to 2.77 Å, and opposed in all of the V–V pairs at 3.32 Å. The real crystal's pattern can be another.", "It isn't an altermagnet, since a translation takes one spin's atoms to the other's, which makes the two spins' bands the same at every k-point. None of the orders that were searched is one.", "The remaining notes are on the crystal's structure and ground state.", "The crystal's relaxation began in space group C2/m with 19 atoms in the primitive cell, and didn't keep that symmetry.", "Another structure of this formula, one from Alexandria in space group C2, lies 5 meV per atom below the crystal.", "The pattern of the opposed spins is in doubt, since the order that was lowest in rougher runs seems to lack a change of structure by which the ground state gained."]}}